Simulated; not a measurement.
{"formula": "TaNb14Rh", "space_group": "Cmmm", "property": "optical response and colour of a metal", "method": {"name": "r²SCAN", "program": "dft", "known_error": "In our tests on 21 metals, its reflectance near 633 nm missed the measured one by 4 percentage points in the median, but by 19 to 28 in copper, TiN and AuAl₂, and in an earlier test by 38 in VN."}, "notes": ["The spectrum is that of independent particles, without local fields or spin–orbit coupling. The free electrons' damping isn't calculated, but taken as 0.1 eV. The transitions between bands are smeared by 0.1 eV, and their lifetimes, which would smooth peaks and dips, are left out.", "A reflectance is a flat surface's at normal incidence, and the colour is that of its mirror reflection in daylight. They and ε are means over polarisations. The film is free-standing and has that mean ε, and the sunlight is AM1.5G. The sphere is far smaller than the wavelength, and a value for a range is a mean over photon energy.", "The lowest plasmon is taken as the first energy at which ε₁ rises through zero with an ε₂ under 2, or under 5 if that zero is sharp. The strongest peak of energy loss can lie far higher. Over 8 eV ε₁ often grazes zero, so the plasmon can be many eV wide, and another zero could have counted. Its energy hasn't been tested against measurement."], "structure": {"cell": {"a": 6.558, "b": 9.387, "c": 9.187}, "sites": [["Ta", "2a", 0, 0, 0], ["Nb", "2c", 0.5, 0, 0.5], ["Nb", "2d", 0, 0, 0.5], ["Nb", "4e", 0.25, 0.25, 0], ["Nb", "4f", 0.25, 0.25, 0.5], ["Nb", "8n", 0, 0.2489, 0.2474], ["Nb", "8o", 0.2509, 0, 0.2463], ["Rh", "2b", 0.5, 0, 0]], "relaxed_in": "r²SCAN", "starting_structure": "a calculated one from the Alexandria database"}, "values": {"unscreened_plasma_energy_of_free_electrons_eV": 5.96, "least_unscreened_plasma_energy_over_polarisations_eV": 5.13, "polarisation_of_plasmon_and_onset": "along a", "lowest_plasmon_eV": 10.9, "interband_onset_eV": null, "reflectance_percent": {"450 nm": 57, "550 nm": 61, "633 nm": 64, "650 nm": 64}, "permittivity_at_633_nm": {"ε1": -8.8, "ε2": 24}, "interband_ε2": {"0.5 eV": 107, "0.75 eV": 46, "1 eV": 40, "1.25 eV": 33, "1.5 eV": 26, "2 eV": 23, "3 eV": 18, "5 eV": 18}, "plasmonic_quality_−ε1/ε2_at_633_nm": 0.36, "colour_CIELAB": {"L*": 82, "a*": 1, "b*": 4, "C*": 4}, "sunlight_absorbed_by_an_opaque_piece_percent": 30, "daylight_through_a_10_nm_film_percent": 19, "width_of_hyperbolic_range_eV": 0.0, "absorption_of_a_small_sphere_in_water_um2_per_um3": {"400 to 700 nm": 13, "700 to 1350 nm": 3.5}, "mean_interband_ε2_from_800_to_2500_nm": 44}, "ground_state": {"method": "r²SCAN", "program": "dft", "energy_above_hull_meV_per_atom": 18, "magnetic_order": "none"}, "notes_on_the_results": {"notes": ["The free electrons' plasma energy is 5.96 eV (6.9 along a, 5.7 along b and 5.1 along c). The plasmon is given for light polarised along a, where the crystal conducts best. That polarisation's ε₁ first rises through zero at 3.99 eV, but with an ε₂ of 15 that is too damped to count as a plasmon. The lowest zero that is sharp, or has little loss, is the plasmon at 10.90 eV.", "Up to 8 eV, the mean ε₂ of the transitions between bands has a local peak of 21 at 4.7 eV. For light polarised along a, the ε₂ of the transitions between bands is already over 1 at 0.3 eV, the lowest energy that is looked at, so no onset is given. A clear window, in which it stays under 1 just above the plasmon, is looked for only where the plasmon lies under 5 eV.", "The absorption of a small sphere of it in water has no strong, clear peak between 0.5 and 5 eV, but rises to 27 μm² per μm³ by 5 eV. The sphere's plasmon needs ε₁ near −3.5 and a small ε₂.", "From 3.84 eV to 4.08 eV, ε₁ is negative for one polarisation and positive for another, and that is the widest of several such stretches. But to count as hyperbolic it has to be larger in size than ε₂ in both, and no such range is 0.05 eV wide. Within that stretch it comes nearest at 3.97 eV, where ε is −0.05 + 15i along a, 0.66 + 16i along b and −0.66 + 15i along c.", "The remaining notes are on the crystal's structure and ground state.", "Another structure of this formula, one built by analogy with a form of Nb₁₄ReRh, in space group P4/mmm, lies 17 meV per atom below the crystal."]}, "run_times": {"this_property": ["r²SCAN single point with independent-particle optics (16 atoms, 240 k-points, 120-point k-mesh for the optics, 274 bands, k·p interpolation between the k-points): 1.8 min on 16 vCPUs (Intel Xeon)."]}}